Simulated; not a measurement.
{"formula": "Y4InN2S", "space_group": "P-6m2", "property": "orbital make-up of the electronic states", "method": {"name": "r²SCAN, with Löwdin's projections of the states", "program": "our DFT code", "known_error": "In our tests on 61 crystals, our DFT code and VASP agreed within 0.05 eV on a centre and 1 point on a share nine times in ten, but another choice of orbitals often changes a share by 10 to 60% of itself, and typically moves a centre by 0.1 eV, or by 0.3 for an early metal's d and 0.7 for a metal's p."}, "notes": ["Our DFT code projects the states on free atoms' orbitals, made orthogonal by Löwdin's method, and our own script averages over energy, so counts and shares are approximate.", "A shell's centre is the mean energy of the middle 80% of its filled states, over all its element's atoms, and its marks are the means around their 10% and 90% points. Its count includes its share of the bonds, so a formally empty shell has one too.", "What a shell has below the lowest energy that is counted, as in the 2s bands of N, O and F, is left out, so its count can be short.", "Energies are from the Fermi level, and states are counted down to −12 eV, or −17 for In 5s. A shell may have gaps between its marks, so its centre is a mean and needn't be a level. Weight in a distant band can pull a mark far out, and the centre too.", "Densities of states are of both spins, and are converged to about 5%, except beside narrow peaks and in dips. Those at the Fermi level are averaged over about 0.1 eV, so beside a steep edge they take in its tail.", "The rest of the states lies in shells that aren't named, such as most elements' outer s, or in no orbital, as between the atoms. Most metals' empty p shells aren't projected on, so their neighbours' counts and shares take in part of that weight.", "The d shell of Y is wide enough to take in part of the neighbours' states, so its weight in the filled states and at the Fermi level can be too high.", "These states are calculated without spin–orbit coupling, which would split In 5p."], "structure": {"cell": {"a": 3.579, "c": 14.119}, "sites": [["Y", "2g", 0, 0, 0.3669], ["Y", "2h", "1/3", "2/3", 0.1805], ["In", "1a", 0, 0, 0], ["N", "2i", "2/3", "1/3", 0.2765], ["S", "1d", "1/3", "2/3", 0.5]], "relaxed_in": "r²SCAN", "starting_structure": "a calculated one from the Open Quantum Materials Database"}, "values": {"filled_shells": {"Y 4d": {"electrons_per_atom": 1.7, "centre_eV": -2.8, "lower_mark_eV": -5.2, "upper_mark_eV": -0.2}, "In 5s": {"electrons_per_atom": 1.2, "centre_eV": -4.97, "lower_mark_eV": -7.0, "upper_mark_eV": -2.6}, "In 5p": {"electrons_per_atom": 2.2, "centre_eV": -1.57, "lower_mark_eV": -5.2, "upper_mark_eV": -0.4}, "N 2p": {"electrons_per_atom": 4.1, "centre_eV": -3.7, "lower_mark_eV": -4.5, "upper_mark_eV": -3.2}, "S 3p": {"electrons_per_atom": 4.7, "centre_eV": -4.62, "lower_mark_eV": -5.9, "upper_mark_eV": -3.1}}, "states_at_the_fermi_level_per_eV_per_atom": 0.41, "mean_states_per_eV_per_atom_in_ranges_from_the_fermi_level": {"−1.5 to 0 eV": 0.37, "−0.3 to 0 eV": 0.45, "0 to 0.3 eV": 0.38, "0 to 1.5 eV": 0.32}, "shares_at_the_fermi_level_percent": {"Y 4d": 80, "In 5p": 12, "N 2p": 3, "S 3p": 1, "In 5s": 1, "the rest": 4}, "states_at_the_fermi_level_per_eV_per_atom_of_its_element": {"Y 4d": 0.66, "In 5s": 0.032, "In 5p": 0.39, "N 2p": 0.044, "S 3p": 0.049}}, "ground_state": {"method": "r²SCAN", "program": "our DFT code", "energy_above_hull_meV_per_atom": 63, "magnetic_order": "none"}, "notes_on_the_results": {"notes": ["Within 1.5 eV of the Fermi level the density of states, per eV and atom and averaged over about 0.1 eV, is highest (0.48) at −0.65 eV. It stays above half of that from −1.43 to +0.78 eV. Within 1.5 eV of the Fermi level it is lowest (0.21) at the lower end of that range."]}, "run_times": {"this_property": ["Our DFT code, r²SCAN single point with density of states (8 atoms, 363 k-points, 2,205-point k-mesh for the density of states): 44 s on 4 vCPUs (AMD EPYC)."]}}